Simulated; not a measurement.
{"formula": "LaZr8", "space_group": "I4/mmm", "property": "optical response and colour of a metal", "method": {"name": "r²SCAN", "program": "dft", "known_error": "In our tests on 21 metals, its reflectance near 633 nm missed the measured one by 4 percentage points in the median, but by 19 to 28 in copper, TiN and AuAl₂, and in an earlier test by 38 in VN."}, "notes": ["The spectrum is that of independent particles, without local fields or spin–orbit coupling. The free electrons' damping isn't calculated, but taken as 0.1 eV. The transitions between bands are smeared by 0.1 eV, and their lifetimes, which would smooth peaks and dips, are left out.", "A reflectance is a flat surface's at normal incidence, and the colour is that of its mirror reflection in daylight. They and ε are means over polarisations. The film is free-standing and has that mean ε, and the sunlight is AM1.5G. The sphere is far smaller than the wavelength, and a value for a range is a mean over photon energy.", "r²SCAN misplaces the f levels of La, so the transitions from or to them are unreliable.", "The lowest plasmon is taken as the first energy at which ε₁ rises through zero with an ε₂ under 2, or under 5 if that zero is sharp. The strongest peak of energy loss can lie far higher. Over 8 eV ε₁ often grazes zero, so the plasmon can be many eV wide, and another zero could have counted. Its energy hasn't been tested against measurement."], "values": {"unscreened_plasma_energy_of_free_electrons_eV": 3.84, "least_unscreened_plasma_energy_over_polarisations_eV": 3.67, "polarisation_of_plasmon_and_onset": "along c", "lowest_plasmon_eV": 15.3, "interband_onset_eV": null, "reflectance_percent": {"450 nm": 57, "550 nm": 60, "633 nm": 63, "650 nm": 64}, "permittivity_at_633_nm": {"ε1": -8.0, "ε2": 21}, "interband_ε2": {"0.5 eV": 96, "0.75 eV": 50, "1 eV": 46, "1.25 eV": 38, "1.5 eV": 29, "2 eV": 21, "3 eV": 16, "5 eV": 6.2}, "plasmonic_quality_−ε1/ε2_at_633_nm": 0.38, "colour_CIELAB": {"L*": 82, "a*": 1, "b*": 3, "C*": 3}, "sunlight_absorbed_by_an_opaque_piece_percent": 34, "daylight_through_a_10_nm_film_percent": 21, "width_of_hyperbolic_range_eV": 0.0, "absorption_of_a_small_sphere_in_water_um2_per_um3": {"400 to 700 nm": 14, "700 to 1350 nm": 4.0}, "mean_interband_ε2_from_800_to_2500_nm": 47}, "structure": {"cell": {"a": 9.849, "c": 4.515}, "sites": [["La", "2a", 0, 0, 0], ["Zr", "8h", 0.327, 0.327, 0], ["Zr", "8i", 0.3378, 0, 0]], "relaxed_in": "r²SCAN", "starting_structure": "a calculated one from the Alexandria database"}, "ground_state": {"method": "r²SCAN", "program": "dft", "energy_above_hull_meV_per_atom": 124, "magnetic_order": "none"}, "notes_on_the_results": {"notes": ["The free electrons' plasma energy is 3.84 eV (3.7 across c and 4.2 along c). The plasmon is given for light polarised along c, where the crystal conducts best. With the transitions between bands, the lowest plasmon lies at 15.30 eV, where that polarisation's ε₁ rises through zero and ε₂, with the free electrons' part, is 0.61.", "For light polarised along c, the ε₂ of the transitions between bands is already over 1 at 0.3 eV, the lowest energy that is looked at, so no onset is given. A clear window, in which it stays under 1 just above the plasmon, is looked for only where the plasmon lies under 5 eV.", "The absorption of a small sphere of it in water has no strong, clear peak between 0.5 and 5 eV, but rises to 80 μm² per μm³ by 5 eV. The sphere's plasmon needs ε₁ near −3.5 and a small ε₂."]}, "run_times": {"this_property": ["r²SCAN single point with independent-particle optics (9 atoms, 320 k-points, 80-point k-mesh for the optics, 171 bands, k·p interpolation between the k-points): 63 s on 4 vCPUs (AMD EPYC)."]}}